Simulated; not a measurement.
{"formula": "CaF2", "space_group": "Fm-3m", "property": "relaxed structure and ground state", "method": {"name": "optB86b-vdW", "program": "VASP 6.6.1", "in_general": "The crystal is relaxed with density functional theory in VASP, a plane-wave PAW code, using optB86b-vdW, a nonlocal van der Waals functional, with spin. DFT starts from a learned potential's guess (PET-MAD or PET-OMat) where that lies near the starting structure, and from the starting structure too where the guess goes far. A few collinear magnetic orders are tried wherever a moment survives, and the relaxation keeps the starting symmetry unless such an order lowers it. All this is at 0 K, for perfectly ordered crystals, without zero-point energy, spin–orbit coupling or a Hubbard U. VASP gives the energies, forces and stresses, and our own optimiser moves the atoms and the cell, with the stress corrected for the finite cutoff."}, "values": {"volume_Å3_per_atom": 13.49, "density_g_per_cm3": 3.2, "formation_energy_eV_per_atom": -4.112, "band_gap_eV": 7.28, "least_direct_gap_eV": 7.54, "magnetic_order": "none"}, "structure": {"cell": {"a": 5.45}, "sites": [["Ca", "4a", 0, 0, 0], ["F", "8c", 0.25, 0.25, 0.25]], "relaxed_in": "optB86b-vdW", "starting_structure": "a measured one from the Crystallography Open Database", "before_relaxation": {"space_group": "Fm-3m", "cell": {"a": 5.463}, "sites": [["Ca", "4a", 0, 0, 0], ["F", "8c", 0.25, 0.25, 0.25]]}}, "measured": ["Measured at 298 K: a = 5.463 Å (Schreyer et al., Journal of Applied Crystallography, 2014; COD 2300449). The relaxed volume is 0.7% smaller."], "notes_on_the_results": {"notes": ["Relaxed CaF₂: space group Fm-3m, 3 atoms in the primitive cell, 13.49 Å³ per atom, 3.20 g/cm³", "Neighbours: Ca has 8 F at 2.36 Å [CaF₈ cube]. F has 4 Ca at 2.36 Å. The shortest Ca–Ca distance is 3.85 Å.", "Formation energy: −4.112 eV per atom, from fcc Ca (space group Fm-3m) and F₂ molecules.", "Magnetism: no moments survive from a start with parallel spins.", "Band gap (optB86b-vdW): 7.28 eV, indirect, from X to Γ. The least direct gap is 7.54 eV, at Γ."]}, "run_times": {"this_calculation": ["VASP, optB86b-vdW single point, 2 runs (3 atoms): 10 s (5×5×5 k-mesh, spin-polarised, light settings) and 15 s (8×8×8 k-mesh) on 16 vCPUs (AMD EPYC).", "The learned potential PET-OMat, finite-difference Hessian to precondition DFT's relaxation (3 atoms): 9 s on 4 vCPUs (AMD EPYC).", "VASP, optB86b-vdW relaxation (3 atoms, 5×5×5 k-mesh, 3 steps): 17 s on 16 vCPUs (AMD EPYC).", "VASP, optB86b-vdW single point with band energies (3 atoms, 6×6×6 k-mesh, bands at 80 k-points): 17 s on 16 vCPUs (AMD EPYC).", "Together these used 16 vCPU-minutes."]}}